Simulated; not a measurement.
{"formula": "K3Ce3MnS8", "space_group": "R-3m", "property": "Bader charges", "method": {"name": "r²SCAN+rVV10, with Bader's analysis of the density", "program": "our DFT code", "known_error": "In our tests on over 100 crystals, our DFT code's and VASP's mean charges of an element differed by 0.01 e in the median, and by about 0.3 e at most, in perchlorates, where our DFT code's match a calculation with all the electrons."}, "notes": ["A Bader charge is not an oxidation state: in a salt it's usually smaller, and in an alloy it also counts how the atoms share the space.", "Our own script averages the atoms' charges, and gives any maximum of the density on a bond between two like atoms of a non-metal or metalloid to those atoms.", "Electrons between the atoms, as in an electride, count as an atom's unless the density has a maximum there.", "The remaining notes are on the crystal's structure and ground state.", "r²SCAN leaves the 4f electron of trivalent Ce at the Fermi level, which can make an insulator a metal. A partly filled 4f shell has several states in r²SCAN, and a calculation can end in one that is up to 0.1 eV per atom above the lowest.", "Without a U, r²SCAN+rVV10 can turn an insulating sulfide or selenide with moments into a metal, as r²SCAN did GaV₄S₈ in our tests, though most such metals had no gap in HSE06 either.", "r²SCAN+rVV10 can give a metal moments that are too large, or that the real one lacks, and can choose the wrong order."], "caution": "The crystal's structure or ground state is in some doubt; see the notes after the results.", "structure": {"cell": {"a": 8.059, "c": 21.978}, "sites": [["K", "9d", 0.5, 0, 0.5], ["Ce", "9e", 0.5, 0, 0], ["Mn", "3a", 0, 0, 0], ["S", "6c", 0, 0, 0.2634], ["S", "18h", 0.1621, 0.8379, 0.0646]], "relaxed_in": "r²SCAN+rVV10", "starting_structure": "a calculated one from the Alexandria database"}, "values": {"mean_charges_e": {"K": 0.82, "Ce": 1.96, "Mn": 1.3, "S": -1.2}, "mean_basin_volumes_Å3": {"K": 21.6, "Ce": 19.0, "Mn": 12.5, "S": 33.6}}, "ground_state": {"method": "r²SCAN+rVV10", "program": "our DFT code", "energy_above_hull_meV_per_atom": 69, "magnetic_order": "ferromagnetic", "kind_of_order_is_decided_in_this_method": false}, "notes_on_the_results": {"notes": ["The basins leave out 2% of the cell, where the density is under 0.001 electrons per bohr³.", "The remaining notes are on the crystal's structure and ground state.", "The magnetic order is undecided, since the runs disagree on how the lowest states rank.", "The ground state's Fermi level lies less than 0.1 eV below a gap of about 0.4 eV, with 2 holes between them for every 15 atoms."]}, "run_times": {"this_property": ["Our DFT code, r²SCAN+rVV10 single point with Bader charges (15 atoms, 6×6×6 k-mesh, spin-polarised): 22 min on 16 vCPUs (Intel Xeon)."]}}